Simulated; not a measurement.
{"formula": "Nb2RuAu", "space_group": "I4/mmm", "property": "electric field gradients and quadrupole couplings", "method": {"name": "r²SCAN", "program": "dft", "known_error": "These runs use's own PAW data, which differ from the ground state's."}, "notes": ["The gradients are for atoms at rest. Vzz is the tensor's principal value of largest size. A coupling is the size of eQVzz/h, for the isotope's tabulated quadrupole moment Q (Stone, IAEA, INDC(NDS)-0833, 2021).", "Spin–orbit coupling is left out, which can move the gradients at and beside Au. In our tests it moved some heavy elements' by next to nothing, and Bi's in Bi₂Se₃ by over half."], "caution": "Some of these results are doubtful; see the notes after them.", "values": {"sites": {"Nb": {"Vzz_1e21_V_per_m2": 0.37, "asymmetry": 0.0, "isotope": "93Nb", "quadrupole_coupling_size_MHz": 2.88, "highest_NQR_line_MHz": 0.48}, "Ru": {"Vzz_1e21_V_per_m2": -1.72, "asymmetry": 0.0, "isotope": "101Ru", "quadrupole_coupling_size_MHz": 19.1, "highest_NQR_line_MHz": 5.73}, "Au": {"Vzz_1e21_V_per_m2": 2.7, "asymmetry": 0.0, "Vzz_axis": "along c", "isotope": "197Au", "quadrupole_coupling_size_MHz": 35.7, "highest_NQR_line_MHz": 17.9}}}, "structure": {"cell": {"a": 4.037, "c": 8.017}, "sites": [["Nb", "4d", 0, 0.5, 0.25], ["Ru", "2a", 0, 0, 0], ["Au", "2b", 0, 0, 0.5]], "relaxed_in": "r²SCAN", "starting_structure": "a calculated one from the Alexandria database"}, "ground_state": {"method": "r²SCAN", "program": "dft", "energy_above_hull_meV_per_atom": 48, "magnetic_order": "none"}, "notes_on_the_results": {"notes": ["By Löwdin's projections in the DFT code, Au's d orbitals hold 9.42 electrons, and dxy + dx²−y² − (dxz + dyz)/2 − dz² is +0.01, with z along the axis of Vzz. These counts move charge from anions to cations, so they compare only between sites with like neighbours, and to about 0.03 electron. A positive imbalance makes Vzz more positive, but uneven p orbitals, which aren't counted, often outweigh it.", "The gradient at Au is less sure than the known error says. Those of linear gold(I) were 11 to 38% too small, and those of square-planar gold(III) up to 1.9 mm/s off, most of all where the measured one is near zero.", "At Nb and Ru, a coarser mesh of k-points may change the gradient by up to a quarter, or by 0.04 × 10²¹ V/m² where it is small."]}, "run_times": {"this_property": ["r²SCAN single point with electric field gradients (4 atoms, 16,000 k-points): 2.2 min on 4 vCPUs (Intel Xeon).", "r²SCAN single point with electric field gradients on a coarser k-mesh as a check (4 atoms, 6,400 k-points): 60 s on 4 vCPUs (Intel Xeon).", "r²SCAN single point (4 atoms, 3,456 k-points): 20 s on 4 vCPUs (AMD EPYC).", "Together these used 14 vCPU-minutes."]}}